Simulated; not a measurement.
{"formula": "Cu2ZnSnS4", "space_group": "I-4", "property": "relaxed structure and ground state", "method": {"name": "r²SCAN", "program": "VASP 6.6.1", "in_general": "The crystal is relaxed with density functional theory in VASP, a plane-wave PAW code, using r²SCAN, a meta-GGA functional, with spin. DFT starts from a learned potential's guess (PET-MAD or PET-OMat) where that lies near the starting structure, and from the starting structure too where the guess goes far. A few collinear magnetic orders are tried wherever a moment survives, and the relaxation keeps the starting symmetry unless such an order lowers it. All this is at 0 K, for perfectly ordered crystals, without zero-point energy, spin–orbit coupling, a Hubbard U or long-range dispersion forces. VASP gives the energies, forces and stresses, and our own optimiser moves the atoms and the cell, with the stress corrected for the finite cutoff."}, "structure": {"cell": {"a": 5.412, "c": 10.824}, "sites": [["Cu", "2a", 0, 0, 0], ["Cu", "2c", 0, 0.5, 0.25], ["Zn", "2b", 0, 0, 0.5], ["Sn", "2d", 0, 0.5, 0.75], ["S", "8g", 0.2422, 0.2646, 0.3791]], "relaxed_in": "r²SCAN", "starting_structure": "a measured one from the Crystallography Open Database", "before_relaxation": {"space_group": "I-4", "cell": {"a": 5.434, "c": 10.85}, "sites": [["Cu", "2a", 0, 0, 0], ["Cu", "2c", 0, 0.5, 0.25], ["Zn", "2b", 0, 0, 0.5], ["Sn", "2d", 0, 0.5, 0.75], ["S", "8g", 0.2434, 0.2562, 0.3782]]}}, "values": {"volume_Å3_per_atom": 19.81, "density_g_per_cm3": 4.6, "formation_energy_eV_per_atom": -0.578, "cohesive_energy_eV_per_atom": 3.6, "band_gap_eV": 0.47, "least_direct_gap_eV": 0.47, "magnetic_order": "none"}, "measured": ["Measured at 293 K: a = 5.434 Å and c = 10.850 Å (Choubrac et al., Inorganic Chemistry, 2012; COD 4328658). The relaxed volume is 1.1% smaller. In the measured cell, the relaxed fractional coordinates put every atom within 0.05 Å of its measured place."], "notes_on_the_results": {"notes": ["Relaxed Cu₂ZnSnS₄: space group I-4, 8 atoms in the primitive cell, 19.81 Å³ per atom, 4.60 g/cm³", "Neighbours: Cu1 has 4 S at 2.30 Å [CuS₄ tetrahedron]. Cu2 has 4 S at 2.30 Å [CuS₄ tetrahedron, angles 105 to 112°]. Zn has 4 S at 2.34 Å [ZnS₄ tetrahedron]. Sn has 4 S at 2.44 Å [SnS₄ tetrahedron]. S has 2 Cu at 2.30 Å, 1 Zn at 2.34 Å and 1 Sn at 2.44 Å. The shortest Cu–Cu distance is 3.83 Å, Cu–Zn 3.83 Å, Cu–Sn 3.83 Å and Zn–Sn 3.83 Å.", "Formation energy: −0.578 eV per atom, from fcc Cu (space group Fm-3m), hcp Zn (space group P6_3/mmc), grey Sn (space group Fd-3m) and orthorhombic S₈ (space group Fddd).", "Magnetism: no moments survive from a start with parallel spins.", "Band gap (r²SCAN): 0.47 eV, direct, at Γ."]}, "run_times": {"this_calculation": ["VASP, r²SCAN single point, 2 runs (8 atoms): 87 s (32 k-points, spin-polarised, light settings) and 2.6 min (128 k-points) on 4 vCPUs (AMD EPYC).", "The learned potential PET-OMat, finite-difference Hessian to precondition DFT's relaxation (8 atoms): 9 s on 4 vCPUs (Intel Xeon).", "VASP, r²SCAN relaxation (8 atoms, 75 k-points, 3 steps): 4.9 min on 16 vCPUs (AMD EPYC).", "VASP, r²SCAN single point with band energies (8 atoms, 128 k-points, bands at 129 k-points): 3.0 min on 16 vCPUs (AMD EPYC).", "Together these used 2.4 vCPU-hours."]}}